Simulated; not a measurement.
{"formula": "Be", "space_group": "P6_3/mmc", "property": "the elastic constants, and the bulk, shear and Young's moduli", "method": {"name": "small strains, starting from the crystal as relaxed in RPBE", "program": "our DFT code", "run_in": "RPBE", "as_run": ["Our DFT code strained the relaxed crystal, in RPBE."], "in_general": "The cell is strained slightly along each independent direction, its atoms are relaxed, and the elastic constants are read from the stresses, in the ground state's own method and magnetic order. The moduli are Hill's means for a dense polycrystal at 0 K. They say how a perfect crystal gives at first, and nothing of when it yields or breaks. Our DFT code, VASP or ABINIT gives the forces and stresses, and our own scripts fit the constants to them. Outside our DFT code they also relax the atoms, and they correct VASP's stress for its cutoff."}, "notes": ["Our DFT code strained the relaxed crystal, in RPBE."], "structure": {"cell": {"a": 2.282, "c": 3.597}, "sites": [["Be", "2c", "1/3", "2/3", 0.25]], "relaxed_in": "RPBE", "starting_structure": "a measured one from the Crystallography Open Database"}, "values": {"bulk_modulus_in_GPa": 119, "shear_modulus_in_GPa": 152, "Young's_modulus_in_GPa": 320}, "notes_on_the_results": {"notes": ["Elastic constants in GPa (atoms relaxed under strains of about 2%, x along a and y in the plane of a and b): C₁₁ = 303, C₁₂ = 27.0, C₁₃ = 11.1, C₃₃ = 366, C₄₄ = 160.", "A polycrystal, by Hill's mean: bulk modulus 119 GPa, shear modulus 152 GPa, Young's modulus 320 GPa, Poisson's ratio 0.05."]}, "run_times": {"this_calculation": ["Our DFT code, RPBE relaxation in a fixed cell for the elastic constants, 2 runs (2 atoms, 29,808 k-points, 1 step): 3 s each on 4 vCPUs (AMD EPYC).", "Our DFT code, RPBE relaxation in a fixed cell for the elastic constants, 2 runs (2 atoms, 29,808 k-points, 3 steps): 8 to 9 s each on 16 vCPUs (AMD EPYC).", "Together these used 4.9 vCPU-minutes."]}}